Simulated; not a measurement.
{"formula": "MnW2Cl10", "space_group": "C2/c", "property": "relaxed structure and formation energy", "method": {"name": "r²SCAN+U+rVV10 (U = 1.7 eV on Mn and 3 eV on W)", "program": "dft", "known_error": "On oxides and halides with a U in our tests, it missed measured formation enthalpies by 0.03 eV per atom and volumes by 2% on average. Its competing phases and elements may have used any of our builds. Put on one zero, their energies agreed within 0.13 meV per atom in nine of ten, but about one magnetic run in fifty ended in another state."}, "notes": ["A learned potential took the relaxation's first steps, and DFT finished it. No distortion of lower symmetry was looked for, except any that an order of spins or orbitals brings, so the crystal may be unstable against one.", "The values with spin–orbit coupling rest on a further run, with no atom moved and the spins started along c. All the others leave it out.", "The hull is built from a list of measured and predicted phases of these elements, in the same method. Most of those were relaxed by a learned potential and then loosely by DFT, which in a few left the potential's cell as it was.", "The energies of the metals with a U, and of O₂, F₂ and Cl₂, each have a shift that is fitted to measured formation enthalpies.", "A label such as W1 counts that element's sites, in the structure's order.", "The formation energy is relative to Mn's fitted energy, W's fitted energy and Cl₂'s fitted energy.", "Our list of phases has no other structure of this formula, so none was compared.", "Its gap is called direct or indirect in the zone of the magnetic cell, which is twice as large as the crystal's primitive cell and folds its bands.", "The formation energy isn't corrected for spin–orbit coupling.", "The magnetic orders were compared without spin–orbit coupling, which is strong on W, and can change which is lowest.", "r²SCAN+U+rVV10 can choose the wrong magnetic order, or give one to a crystal that really has none."], "caution": "Some of these results are doubtful; see the notes after them.", "structure": {"cell": {"a": 6.219, "b": 17.864, "c": 11.83, "beta": 101.56}, "sites": [["Mn", "4e", 0, 0.0391, 0.25], ["W", "4e", 0, 0.2492, 0.25], ["W", "4e", 0, 0.4494, 0.25], ["Cl", "8f", 0.1089, 0.1569, 0.1324], ["Cl", "8f", 0.1149, 0.3462, 0.1294], ["Cl", "8f", 0.1244, 0.4545, 0.6318], ["Cl", "8f", 0.1358, 0.0508, 0.6236], ["Cl", "8f", 0.1596, 0.2458, 0.6373]], "relaxed_in": "r²SCAN+U+rVV10 (U = 1.7 eV on Mn and 3 eV on W)", "before_relaxation": {"source": "a guess, made by putting other elements into another crystal's structure, and relaxing or resizing it with learned potentials", "space_group": "C2/c", "cell": {"a": 6.284, "b": 16.901, "c": 12.658, "beta": 99.67}, "sites": [["Mn", "4e", 0, 0.0547, 0.25], ["W", "4e", 0, 0.2742, 0.25], ["W", "4e", 0, 0.431, 0.25], ["Cl", "8f", 0.0995, 0.1647, 0.1369], ["Cl", "8f", 0.1289, 0.3517, 0.1192], ["Cl", "8f", 0.1294, 0.4621, 0.6449], ["Cl", "8f", 0.1595, 0.0527, 0.6389], ["Cl", "8f", 0.1638, 0.2399, 0.6513]]}}, "values": {"formation_energy_eV_per_atom": -1.138, "energy_above_hull_meV_per_atom": 15, "band_gap_eV": 0.75, "gap_is_direct": false, "least_direct_gap_eV": 0.76, "density_g_per_cm3": 4.01, "volume_Å3_per_atom": 24.76, "magnetic_order": "antiferromagnetic", "kind_of_order_is_decided_in_this_method": true, "net_moment_μB_per_formula_unit": 0.0, "band_gap_with_spin_orbit_eV": 0.7, "dimensions_of_bonding": 2, "is_polar": false, "nearest_neighbours_Å": {"W–Cl": 2.27, "Mn–Cl": 2.46}, "neighbours": {"Mn": "6 Cl (2 at 2.46, 2 at 2.47 and 2 at 2.68 Å) [MnCl₆ octahedron, angles 77 to 98°]", "W1": "6 Cl (2 at 2.27, 2 at 2.34 and 2 at 2.44 Å) [WCl₆ octahedron]", "W2": "6 Cl (2 at 2.44, 2 at 2.45 and 2 at 2.52 Å) [WCl₆ octahedron]", "Cl1, Cl3 and Cl4": "1 W at 2.34 to 2.45 Å and 1 Mn at 2.46 to 2.68 Å (W–Cl–Mn 91 to 96°)", "Cl2": "2 W at 2.44 and 2.52 Å (92° apart)", "Cl5": "1 W at 2.27 Å"}, "shortest_distances_of_other_pairs_Å": {"Mn–W": 3.5, "W–W": 3.58}, "lowest_mixture_of_other_formulas": [{"formula": "WCl5", "space_group": "P-1", "share_of_atoms": 0.462, "formation_energy_eV_per_atom": -0.957, "structure_is_by_analogy": true}, {"formula": "WCl3", "space_group": "R-3", "share_of_atoms": 0.308, "formation_energy_eV_per_atom": -1.085}, {"formula": "MnCl2", "space_group": "R-3m", "share_of_atoms": 0.231, "formation_energy_eV_per_atom": -1.635, "structure_is_from": "the Materials Project"}], "energy_above_that_mixture_meV_per_atom": 15}, "notes_on_the_results": {"notes": ["The crystal's relaxation moved far from the starting structure.", "Through its 6 Cl, Mn shares edges with 3 W. Through its 6 Cl, W1 shares edges with 1 Mn and 1 W. Through its 6 Cl, W2 shares edges with 2 Mn and 1 W.", "The strongest bonds, judged by their lengths, form layers, and the shortest contact between those is Cl–Cl at 3.57 Å.", "Occupations of the d shells' natural orbitals, out of 1 for each spin, with U = 1.7 eV on Mn and 3 eV on W: Mn, majority 1.00 × 3, 0.99 × 2 and minority 0.11, 0.09, 0.03 × 3; W1, majority 0.98, 0.47, 0.41, 0.37, 0.34 and minority 0.44, 0.40, 0.28 × 2, 0.18; W2, majority 0.98 × 2, 0.97, 0.34, 0.32 and minority 0.29, 0.27, 0.10 × 2, 0.09.", "The electrons with a U may settle in several states, and this is the lowest that a search found in this cell.", "A U works against bonds between atoms of Mo or W, and favours moments in their place. In our tests the U stretched the Mo–Mo pairs of four halides 0.6 to 0.7 Å beyond their measured lengths, which r²SCAN alone missed by 0.2 to 0.3. It stretched two other crystals' by 0.2, and left several as they were. In this crystal, atoms of Mo or W have moments, and their polyhedra share edges or faces. Not all such neighbours really bond. But if these do, their moments, their couplings and the gap may be false, and a form with shorter bonds may be more stable.", "The gap in r²SCAN+U+rVV10 may be too narrow, but a U on Mo or W can also open a gap in a crystal that is really a metal."]}, "run_times": {"relaxation_and_ground_state": ["The learned potential PET-OMat, first guess at the structure, which DFT may not use (26 atoms): 7 s on 4 vCPUs (Intel Xeon).", "r²SCAN+U+rVV10 single point, 19 runs (spin-polarised): from 18 s (26 atoms, 16 k-points) to 89 s (52 atoms, 24 k-points, light settings) on 16 vCPUs, summing to 15 min.", "r²SCAN+U+rVV10 search for the lowest filling of the orbitals (26 atoms, 5 k-points, spin-polarised, light settings): 13 min on 4 vCPUs (Intel Xeon).", "r²SCAN+U+rVV10 search for the lowest filling of the orbitals (52 atoms, 3 k-points, spin-polarised, light settings): 83 s on 16 vCPUs (Intel Xeon).", "r²SCAN+U+rVV10 relaxation, 2 runs (26 atoms, spin-polarised): 49 s (45 k-points, 2 steps) and 90 s (16 k-points, 19 steps) on 16 vCPUs (Intel Xeon).", "r²SCAN+U+rVV10 single point, 43 runs (spin-polarised): from 38 s (26 atoms, 40 k-points, light settings) to 7.4 min (52 atoms, 20 k-points, light settings) on 16 vCPUs, summing to 1.8 h.", "r²SCAN+U+rVV10 relaxation, 6 runs (spin-polarised): from 3.9 min (26 atoms, 72 k-points, 2 steps) to 16 min (52 atoms, 16 k-points, 10 steps) on 16 vCPUs, summing to 51 min.", "r²SCAN+U+rVV10 single point with band energies, 3 runs (52 atoms, spin-polarised): from 30 s (12 k-points, bands at 13 k-points) to 4.0 min (36 k-points, bands at 92 k-points) on 16 vCPUs, summing to 6.4 min.", "r²SCAN+U+rVV10+SOC single point with band energies (52 atoms, 12 k-points, bands at 13 k-points): 4.3 min on 16 vCPUs (Intel Xeon).", "Together these used 51 vCPU-hours."]}}